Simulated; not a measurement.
{"formula": "SrV2O5", "space_group": "Pmmn", "property": "electronic permittivity and Born charges", "method": {"name": "HSE06 perturbation theory, with the ions held, on the structure from r²SCAN+U (U = 1 eV on V), in its magnetic order", "program": "dft", "known_error": "In our tests of HSE06 on 15 magnetic insulators, beside four in which it gave no value or didn't finish, the electronic permittivity was typically 6% from the measured one, and no crystal's mean error was much over 10%, except in two compounds of Eu, whose values were 20 and 51% too high."}, "notes": ["The indices and the reflectance, at normal incidence, hold well below the gap and above the vibrations, and the polarisability is by Clausius and Mossotti's relation. A single permittivity is a mean over directions, and the single index and the reflectance follow from the mean electronic permittivity. The principal indices are listed lowest first, and the birefringence is their spread.", "Tensors have x along a and y in the plane of a and b, and a Born tensor is that of the atom at its site's listed position, with a row for each direction of the field. An element's sites are numbered in the structure's order.", "The structure's stability wasn't tested in HSE06.", "The remaining notes are on the crystal's structure and ground state.", "r²SCAN+U can choose the wrong magnetic order, or give one to a crystal that really has none.", "A U can give moments to a compound with one d electron that really has none, as it does the metal SrVO₃, and VO₂, whose ions really pair."], "values": {"electronic_permittivity": 3.76, "refractive_index": 1.94, "principal_refractive_indices": [1.893, 1.939, 1.983], "birefringence": 0.09, "reflectance_below_the_gap": 0.102, "electronic_polarisability_Å3_per_formula_unit": 12.2, "electronic_permittivity_tensor": [[3.76, 0, 0], [0, 3.93, 0], [0, 0, 3.58]], "born_charges_e": [{"site": "Sr", "mean": 2.66, "tensor": [[2.58, 0, 0], [0, 2.39, 0], [0, 0, 3.02]]}, {"site": "V", "mean": 3.67, "tensor": [[3.75, 0, 0], [0, 4.04, -0.26], [0, 0.06, 3.23]]}, {"site": "O1", "mean": -2.36, "tensor": [[-1.41, 0, 0], [0, -3.86, 0], [0, 0, -1.8]]}, {"site": "O2", "mean": -2.16, "tensor": [[-3.27, 0, 0], [0, -2.21, -0.3], [0, -0.15, -1.01]]}, {"site": "O3", "mean": -1.66, "tensor": [[-1.06, 0, 0], [0, -1.1, 0.64], [0, 0.39, -2.83]]}]}, "structure": {"origin_choice": 2, "cell": {"a": 3.706, "b": 11.216, "c": 5.135}, "sites": [["Sr", "2a", 0.25, 0.25, 0.1325], ["V", "4e", 0.25, 0.5954, 0.3932], ["O", "2b", 0.25, 0.75, 0.5469], ["O", "4e", 0.25, 0.0738, 0.4841], ["O", "4e", 0.25, 0.617, 0.0757]], "relaxed_in": "r²SCAN+U (U = 1 eV on V)", "starting_structure": "a calculated one from the Open Quantum Materials Database"}, "ground_state": {"method": "r²SCAN+U", "program": "dft", "energy_above_hull_meV_per_atom": 0, "magnetic_order": "antiferromagnetic"}, "run_times": {"this_property": ["HSE06 single point (16 atoms, 24 k-points, spin-polarised): 1.8 min on 16 vCPUs (AMD EPYC).", "HSE06 DFPT permittivity and Born charges with their ground state (16 atoms, 24 k-points, spin-polarised): 8.5 min on 32 vCPUs (AMD EPYC).", "Together these used 5.0 vCPU-hours."]}}